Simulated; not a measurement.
{"formula": "Tm3Fe4Ge4", "space_group": "Immm", "property": "electric field gradients and quadrupole couplings", "method": {"name": "r²SCAN", "program": "our DFT code", "known_error": "In our tests on 74 crystals, none a known magnet or with a U, 83 quadrupole couplings lay typically 10% from the measured ones, but small ones can be far off, and in four salts with nearly degenerate d orbitals Fe's Mössbauer splittings were mostly 1.6 to 3 times too large."}, "notes": ["The gradients are for atoms at rest. Vzz is the tensor's principal value of largest size. A coupling is the size of eQVzz/h, for the isotope's tabulated quadrupole moment Q (Stone, IAEA, INDC(NDS)-0833, 2021). A site's number counts its element's sites in the structure's order.", "The gradients are those of the magnetic state, whose order, uneven filling of the orbitals or slight distortion can give a site a gradient or an asymmetry that the structure's symmetry forbids. Where it makes a site's atoms differ, the largest is given. An NQR line leaves out the hyperfine field of that order, which would split it.", "In our tests on five metals of lanthanides with 4f in the core, each relaxed in both codes, our DFT code's and VASP's gradients at atoms other than the lanthanide and Pt differed by up to a quarter, and small ones and their asymmetries by more.", "Any hyperfine field from the 4f moments of Tm is left out.", "The remaining notes are on the crystal's structure and ground state.", "Tm is calculated as trivalent, with its 4f electrons held in the core, so their moment and levels are left out. Its PAW file is pslibrary's, regenerated with an added f projector that was set by agreement with VASP.", "r²SCAN puts the magnetic metals Cr, Fe and Co too low in energy beside many of their compounds, so one that has been made can seem unstable, most of all where that element is among its competing phases.", "r²SCAN can give a metal moments that are too large, or that the real one lacks, and can choose the wrong order."], "caution": "Some of these results are doubtful; see the notes after them.", "values": {"sites": {"Tm1": {"Vzz_1e21_V_per_m2": null}, "Tm2": {"Vzz_1e21_V_per_m2": null}, "Fe": {"Vzz_1e21_V_per_m2": -4.27, "asymmetry": 0.67}, "Ge1": {"Vzz_1e21_V_per_m2": 9.71, "asymmetry": 0.21, "Vzz_axis": "along b (towards a neighbouring Ge)", "isotope": "73Ge", "quadrupole_coupling_size_MHz": 46.0, "highest_NQR_line_MHz": 7.64}, "Ge2": {"Vzz_1e21_V_per_m2": -6.29, "asymmetry": 0.52, "Vzz_axis": "along a", "isotope": "73Ge", "quadrupole_coupling_size_MHz": 29.8, "highest_NQR_line_MHz": 4.86}}}, "structure": {"cell": {"a": 4.139, "b": 6.775, "c": 13.409}, "sites": [["Tm", "2a", 0, 0, 0], ["Tm", "4j", 0.5, 0, 0.3725], ["Fe", "8l", 0, 0.3218, 0.3273], ["Ge", "4h", 0, 0.1952, 0.5], ["Ge", "4i", 0, 0, 0.2227]], "relaxed_in": "r²SCAN", "starting_structure": "a calculated one from the Materials Project"}, "ground_state": {"method": "r²SCAN", "program": "our DFT code", "energy_above_hull_meV_per_atom": 26, "magnetic_order_without_4f_moments": "antiferromagnetic"}, "notes_on_the_results": {"notes": ["In 10²¹ V/m², Vzz comes out as +1.64 (asymmetry 0.18) at Tm1 and +7.94 (asymmetry 0.65) at Tm2. That isn't given as a value, since the 4f electrons are frozen as a round shell, which leaves out their own gradient.", "By Löwdin's projections, Ge1's p orbital along the axis of Vzz holds 0.95 electrons, and the two across it 1.16 each on average; Ge2's p orbital along the axis of Vzz holds 1.18 electrons, and the two across it 1.13 each on average. These counts move charge from anions to cations, so they compare only between sites with like neighbours, and to about 0.03 electron. In our tests such counts followed large changes of a gradient, but not always those of about 10%.", "At Fe, a coarser mesh of k-points may change the gradient by up to a quarter, or by 0.04 × 10²¹ V/m² where it is small."]}, "run_times": {"this_property": ["Our DFT code, r²SCAN single point with electric field gradients, 2 runs (22 atoms, spin-polarised): 76 s (240 k-points) and 3.2 min (8×8×8 k-mesh) on 16 vCPUs (AMD EPYC).", "Our DFT code, r²SCAN single point (22 atoms, 240 k-points, spin-polarised): 91 s on 16 vCPUs (AMD EPYC).", "Together these used 96 vCPU-minutes."]}}